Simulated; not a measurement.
{"formula": "Mg3As2", "space_group": "R-3c", "property": "orbital make-up of the electronic states", "method": {"name": "r²SCAN, with Löwdin's projections of the states", "program": "our DFT code", "known_error": "In our tests on 61 crystals, our DFT code and VASP agreed within 0.05 eV on a centre and 1 point on a share nine times in ten, but another choice of orbitals often changes a share by 10 to 60% of itself, and typically moves a centre by 0.1 eV, or by 0.3 for an early metal's d and 0.7 for a metal's p."}, "notes": ["Our DFT code projects the states on free atoms' orbitals, made orthogonal by Löwdin's method, and our own script averages over energy, so counts and shares are approximate.", "A shell's centre is the mean energy of the middle 80% of its filled states, over all its element's atoms, and its marks are the means around their 10% and 90% points. Its count includes its share of the bonds, so a formally empty shell has one too.", "Energies are from the valence-band top, and states are counted down to −17 eV. A shell may have gaps between its marks, so its centre is a mean and needn't be a level. Weight in a distant band can pull a mark far out, and the centre too.", "The shares of the highest filled and the lowest empty state are means over any states that are degenerate with them. Those within 0.3 eV can differ, since a flatter band nearby can outweigh that state.", "The remaining notes are on the crystal's structure and ground state.", "The gap in r²SCAN is typically 20 to 30% too narrow, by our tests."], "caution": "Some of these results are doubtful; see the notes after them.", "structure": {"cell": {"a": 6.82, "c": 16.783}, "sites": [["Mg", "18e", 0.277, 0, 0.25], ["As", "12c", 0, 0, 0.1326]], "relaxed_in": "r²SCAN", "starting_structure": "a calculated one from the Open Quantum Materials Database"}, "values": {"filled_shells": {"As 4s": {"electrons_per_atom": 1.8, "centre_eV": -10.27, "lower_mark_eV": -10.8, "upper_mark_eV": -7.9}, "As 4p": {"electrons_per_atom": 5.0, "centre_eV": -2.09, "lower_mark_eV": -4.0, "upper_mark_eV": -0.7}}, "shares_within_0.3_eV_of_the_valence_band_top_percent": {"As 4p": 96, "the rest": 4}, "shares_within_0.3_eV_of_the_conduction_band_bottom_percent": {"As 4p": 8, "As 4s": 1, "the rest": 91}, "shares_of_the_highest_filled_state_percent": {"As 4p": 98, "the rest": 2}, "shares_of_the_lowest_empty_state_percent": {"As 4p": 10, "As 4s": 2, "the rest": 88}}, "ground_state": {"method": "r²SCAN", "program": "our DFT code", "energy_above_hull_meV_per_atom": 69, "magnetic_order": "none"}, "notes_on_the_results": {"notes": ["The rest of the states lies in shells that aren't named, such as most elements' outer s, or in no orbital, as between the atoms. At the conduction-band bottom it is so large that the named shells are a poor description. Most metals' empty p shells aren't projected on, so their neighbours' counts and shares take in part of that weight.", "The remaining notes are on the crystal's structure and ground state.", "The crystal lies 69 meV per atom above another structure of this formula, a measured one (COD 1011347) in space group Ia-3."]}, "run_times": {"this_property": ["Our DFT code, r²SCAN single point with density of states (10 atoms, 5×5×5 k-mesh, 10×10×10 k-mesh for the density of states): 9 s on 16 vCPUs (AMD EPYC)."]}}